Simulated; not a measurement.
{"formula": "Sn3Se2Cl2", "space_group": "C2/m", "property": "effective masses", "method": {"name": "r²SCAN+rVV10 without spin–orbit coupling or phonons, as the bare bands' conductivity masses, averaged over each edge's carriers at 300 K", "program": "The DFT code and BoltzTraP2 26.3.1", "known_error": "In our tests against HSE06 with spin–orbit coupling, r²SCAN's mean masses were 8% off for the electrons of 12 semiconductors and 13% off for the holes of nine, which were mostly too light."}, "notes": ["A carrier's mass is the harmonic mean over directions.", "The distance to the next band is the least at one k-point, among the states within 0.1 eV of the edge.", "Spin–orbit coupling on its heavy atoms can change the masses markedly.", "Coordinates of k are in the reciprocal axes of the conventional cell."], "caution": "The crystal's structure or ground state is in some doubt; see the notes after the results.", "structure": {"cell": {"a": 15.791, "b": 4.078, "c": 6.29, "beta": 100.82}, "sites": [["Sn", "2a", 0, 0, 0], ["Sn", "4i", 0.2529, 0, 0.7786], ["Se", "4i", 0.1521, 0, 0.3595], ["Cl", "4i", 0.4172, 0, 0.1945]], "relaxed_in": "r²SCAN+rVV10", "starting_structure": "a calculated one from the Alexandria database"}, "values": {"electron_mass_mₑ": 0.23, "electron_masses_by_direction_mₑ": {"normal to the ab plane": 0.15, "along b": 0.24, "along a": 0.48}, "electron_mass_within_layers_mₑ": 0.24, "electron_density_of_states_mass_mₑ": 0.25, "effective_density_of_conduction_states_at_300_K_per_cm3": 3.1e+18, "conduction_bottom_at": "zone-boundary point k = (1, 0, −0.5)", "distance_to_the_next_conduction_band_eV": 1.21, "hole_mass_mₑ": 0.29, "hole_masses_by_direction_mₑ": {"at 34° from the normal to the ab plane": 0.11, "along b": 1.0, "at 14° from [10−1]": 1.7}, "hole_mass_within_layers_mₑ": 0.21, "hole_density_of_states_mass_mₑ": 0.95, "effective_density_of_valence_states_at_300_K_per_cm3": 2.3e+19, "valence_top_at": "near k = (0.58, 0, 0.14)", "distance_to_the_next_valence_band_eV": 0.76}, "ground_state": {"method": "r²SCAN+rVV10", "program": "dft", "energy_above_hull_meV_per_atom": 54, "magnetic_order": "none"}, "notes_on_the_results": {"notes": ["The remaining notes are on the crystal's structure and ground state.", "At its size, the gap in r²SCAN+rVV10 is typically 20 to 40% too narrow, by our tests, and can be under half the real one."]}, "run_times": {"this_property": ["r²SCAN+rVV10 single point with band energies, 2 runs (7 atoms, 60 k-points): 11 s (bands at 1 k-point) and 22 s (bands at 82 k-points) on 4 vCPUs (Intel Xeon).", "r²SCAN+rVV10 single point with band energies, 4 runs (7 atoms, 60 k-points): from 4 s (bands at 250 k-points) to 14 s (bands at 320 k-points) on 16 vCPUs, summing to 36 s.", "BoltzTraP2, band interpolation and Boltzmann transport (7 atoms, 2 bands, 573 irreducible k-points): 5 s on 4 vCPUs (AMD EPYC).", "Together these used 12 vCPU-minutes."]}}